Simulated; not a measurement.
{"formula": "La6RhSb2", "space_group": "P-62m", "property": "Mössbauer parameters", "of": {"nucleus": "121Sb"}, "method": {"name": "r²SCAN+rVV10", "program": "dft", "known_error": "In our tests its isomer shifts missed 16 measured ones by 0.5 mm/s on average, and its quadrupole couplings missed 83 measured ones of various elements, three of them Sb's, by 10% in the median."}, "notes": ["The parameters are for atoms at rest. Velocities are for the γ ray of 37.13 keV. The coupling is eQVzz, for the ground level's tabulated quadrupole moment Q of −543 mb (Stone, IAEA, INDC(NDS)-0833, 2021).", "The hyperfine field rests on the calculated magnetic order, leaves out its orbital and dipolar parts, and isn't given as a value. At Sb in Pd₂MnSb it was 15% too large (Phys. Rev. C 13, OSTI 7362589).", "The isomer shift is against InSb, from the density at the nucleus by a straight line that is fitted to the measured shifts of 16 sites. In our tests that line put InSb itself at +0.47 mm/s, and not at zero. How well it ranks similar crystals hasn't been tested.", "Spin–orbit coupling is left out, which can move the gradients at and beside Sb. In our tests it moved some heavy elements' by next to nothing, and Bi's in Bi₂Se₃ by over half.", "The gradients are those of the magnetic state, whose order, uneven filling of the orbitals or slight distortion can give a site a gradient or an asymmetry that the structure's symmetry forbids.", "Where the asymmetry is near 1, the signs and Vzz's axis say little.", "The remaining notes are on the crystal's structure and ground state.", "r²SCAN+rVV10 can give a metal moments that are too large, or that the real one lacks, and can choose the wrong order."], "caution": "The crystal's structure or ground state is in some doubt; see the notes after the results.", "structure": {"cell": {"a": 8.734, "c": 4.211}, "sites": [["La", "3f", 0.4131, 0, 0], ["La", "3g", 0.7613, 0, 0.5], ["Rh", "1a", 0, 0, 0], ["Sb", "2d", "1/3", "2/3", 0.5]], "relaxed_in": "r²SCAN+rVV10", "starting_structure": "a calculated one from the Alexandria database"}, "values": {"sites": {"Sb": {"isomer_shift_mm_per_s": 1.31, "quadrupole_coupling_mm_per_s": 0.8, "Vzz_1e21_V_per_m2": -1.82, "asymmetry": 0.97, "Vzz_axis": "along c", "contact_hyperfine_field_T": null}}}, "ground_state": {"method": "r²SCAN+rVV10", "program": "dft", "energy_above_hull_meV_per_atom": 42, "magnetic_order": "ferromagnetic", "kind_of_order_is_decided_in_this_method": false}, "notes_on_the_results": {"notes": ["At Sb the calculation gives a contact hyperfine field of +2.5 T, counted as positive along the crystal's net spin moment.", "By Löwdin's projections, Sb's valence shell holds 1.51 s and 3.75 p electrons, of which the p orbital along the axis of Vzz holds 1.27 electrons, and the two across it 1.24 each on average. These counts move charge from anions to cations, so they compare only between sites with like neighbours, and to about 0.03 electron. In our tests an imbalance of under 0.2 electron followed the gradient poorly. In a few test crystals an s electron was worth about −19 mm/s of shift, and a p electron +1.", "The remaining notes are on the crystal's structure and ground state.", "The magnetic order is undecided, since the runs disagree on how the lowest states rank.", "In its magnetic order, a distortion strains the crystal by up to 0.5% and shifts atoms by up to 0.06 Å, which is averaged out in the structure that is given."]}, "run_times": {"this_property": ["r²SCAN+rVV10 single point with electric field gradients, 2 runs (9 atoms, spin-polarised): 2.3 min (660 k-points) and 4.7 min (1,440 k-points) on 16 vCPUs (AMD EPYC).", "r²SCAN+rVV10 single point (9 atoms, 360 k-points, spin-polarised): 1.9 min on 16 vCPUs (AMD EPYC).", "Together these used 2.4 vCPU-hours."]}}